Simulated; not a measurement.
{"film": "amorphous In–Ga–Zn oxide (In:Ga:Zn = 2:1:1)", "defect": "one H in an oxygen vacancy", "series": "Single H atoms in oxygen vacancies in amorphous In–Ga–Zn oxide (In:Ga:Zn = 2:1:1), from site to site", "method": "Plane-wave PAW DFT in our DFT code, at the one k-point (¼, ¼, ¼) and at the film's own fixed lattice. r²SCAN found the structures, with the middle of a smooth cutoff at 330 eV in the searches and then at 540 eV. HSE06, DD-PBE0 and HISS are single points at those structures, at 510 eV. DD-PBE0 has 1/ε∞ = 0.267 of exact exchange, by the film's calculated ε∞, and HISS is a double range-separated hybrid. An even number of electrons was relaxed without spin, and then tested for a lower magnetic state in r²SCAN, but in the hybrids only at saddles with a narrow gap. \"HSE06, relaxed\" is no single point, but has each structure converged again in HSE06. At each charge DFT relaxed starting structures about the site, and for a full shell that stayed there a learned potential proposed more. The lowest form at the site was taken, which needn't be the lowest in the cell. Where hops were searched, it then settled, step by step, into any lower minimum that it reaches with its electrons kept, either over less than 0.2 eV or, if that minimum is no hop away, by a way no higher than its lowest hop. Values are for the settled form unless they say otherwise. Only forms with the H on metal were searched, and a hydroxyl beside trapped electrons may lie lower. Further electrons count as the defect's if a metal within 4.2 Å of the H has a good share of them, so their trap may be a new bond beside it. Some starts at −1 moved metals or an O by 1 to 3 Å to make room for one, and how fast such a form arises is unknown. The learned potential followed up only the first round of those starts, and only where that gave a new or lower form. A formation energy has the Fermi level at the conduction edge, counts O from ½O₂ and H from ½H₂ at rest, and has Kumagai and Oba's correction for a charge's images. A level (q/q′) is the Fermi level at which those charges tie. Levels are counted from the same method's conduction edge in the perfect cell, with its atoms at rest, so a negative one is in the gap and a positive one in the band. That edge is at Γ, from a 2×2×2 mesh. Electrons that spread over more than a quarter of the atoms are the band's, and give no value. Atoms' shares and charges, lengths and harmonic wavenumbers are r²SCAN's. A free energy adds the ideal gas and three modes for each atom that comes or goes, and no other change in the film's vibrations or edges. To see whether the glass itself had relaxed, each full shell's form was undone, with any missing O put back in the best of up to 25 holes. A form one hop away wasn't, and may include such a gain. It's the end of one of the lowest few hops, and others may end lower. In, Ga and Zn count as bonded to O within 2.65, 2.35 and 2.5 Å, and to H within 2.45, 2.2 and 2.25. A bond to O is broken or made if it passes that by 0.15 Å on both sides. Coordinates are in Å from the O, the vacant site, the H or the middle of two H.", "film's_making": "The film is modelled by 8 cubic, periodic and stoichiometric cells of 171 atoms, with no surface and no hydrogen of their own. A learned potential cooled each from a melt, at 10 K/ps from 1,900 to 700 K, at no pressure. r²SCAN relaxed the cells to zero pressure, though a cube keeps a shear stress of about 1 GPa, and aged them: it put a vacancy (neutral, and +2) or a proton at each O, or a hydride beside each metal atom, relaxed, undid that and relaxed again, and kept any form that was over 0.04 eV lower with no O–O or metal–metal bond. A wider search can still find lower ones. A sputtered or ALD film isn't made so, and its structure may differ.", "known_errors": "At 34 sites r²SCAN's search was repeated with twice the effort and another seed. Of their 60 forms, 49 kept their energy within 0.05 eV. Seven came out lower, by up to 0.4 eV (about 30% of r²SCAN's gap), and four higher, by up to 0.75. Forms in five compositions were relaxed again in cells eight times as large, in r²SCAN at the lower cutoff and with no new search. Some bare vacancies then gave their electrons to the band, and fell by 0.4 to 1.5 eV (30% of r²SCAN's gap or more), so the small cell can hold forms that a film wouldn't. They were all three neutral ones whose filled level lay within 0.3 eV of the conduction edge, three of 13 from there to 0.7, and seven of nine at +1 within 0.6, but none of 13 deeper forms. With electrons kept at the defect, 39 levels moved by 0.05 eV (root mean square; 4% of that gap), and 81 formation energies by 0.06, but 20 others, in which more than five atoms move over 0.5 Å, by 0.18 (15%). At the same structures, 16 r²SCAN levels differed in VASP by 0.04 eV, and 40 formation energies by 0.07 (root mean squares; 3 and 5% of the gap). From each method's conduction edge, 29 levels lay on average 0.57 eV higher in r²SCAN than in the RPA with G₀W₀'s edge, and 0.40 higher in HSE06 (19 and 14% of G₀W₀'s gap). DD-PBE0's and HISS's differed from the RPA's by 2 and 5% of it (root mean squares), though their gaps are 17% wider. Those tests were made before starts that rearrange the film were added at −1. With about twice the starts, that form's energy then stayed within 0.05 eV at 11 of 16 sites, fell at two, by up to 0.7 eV (about half of r²SCAN's gap), and rose at three, by up to 0.5. In cells eight times as large, 20 forms with two electrons trapped beside one H were relaxed again too. Five of the nine whose filled level lay over r²SCAN's conduction edge or within 0.3 eV of it gave them to the band, but none of 11 deeper ones. With their electrons kept, their levels moved by 0.05 eV (root mean square; 3% of r²SCAN's gap). ", "lab_check": "We found no measured thermodynamic level or formation energy of this defect in an amorphous film, so those and their trends with composition are unchecked. In crystalline ZnO, r²SCAN makes H on an O site a shallow donor, as is observed. Five of hydrogen's harmonic wavenumbers in crystalline ZnO and In₂O₃ were 5.3% from measured ones in r²SCAN (root mean square, with the stretches' anharmonicity taken out), which just misses our bar of 5%. This defect's two were 8% low and 5% high. HSE06's gap of amorphous InGaZnO₄ is 21% under measured ones, and DD-PBE0's and HISS's are 8 to 9% over.", "cell": {"atoms": "In36 Ga18 Zn18 O99", "side_Å": 13.01, "film's_density_g/cm³": 6.1}, "site": "cell 2, site 152 (InGa2), an O that was chosen at random, apart from its cell's others", "that_O_in_the_perfect_film": {"its_metals_(and_how_many_O_each_has)": "Ga at 1.83 Å (4 O), Ga at 1.88 Å (4 O), In at 2.12 Å (6 O)", "Bader_charge_e": -1.31, "electron's_potential_energy_over_the_mean_at_O_eV": -0.31, "atoms_within_3.5_Å_xyz": "O 0.00 0.00 0.00; Ga -0.92 -1.44 -0.65; Ga 0.63 1.33 -1.16; In -0.99 1.19 1.45; O 2.36 1.20 -0.54; O -2.69 0.52 0.44; O 0.56 -2.09 -1.78; O -0.33 2.76 -0.42; O -0.78 -2.60 0.85; O 0.14 0.96 -2.87; In 3.04 -0.44 0.63; Zn 0.01 -1.85 2.59; O -0.83 -0.16 3.12; O 0.54 2.33 2.33; O -2.19 -1.94 -1.82"}, "cell's_gap_eV": {"r²SCAN": 1.25, "HSE06": 2.3, "DD-PBE0": 3.16, "HISS": 3.23, "HSE06, relaxed": 2.42}, "calculated_static_permittivity_in_the_correction": 13.8, "charges": [{"charge": "+1", "starting_structures": "28", "hydrogen_is": "H on metal", "hydrogen": [{"nearest_O_Å": 2.559, "its_metals": "Ga at 1.62 Å (3 O), In at 2.02 Å (5 O)", "Bader_charge_e": -0.43}], "from_the_chosen_site_Å": 0.18, "film's_change": {"furthest_move": "O by 0.92 Å", "move_over_0.5_Å": "1 O and 1 Ga", "bonds_broken": "1 In–O", "bonds_made": "1 Ga–O"}, "atoms_within_3.5_Å_xyz": "H 0.00 0.00 0.00; Ga -0.78 -1.29 -0.59; In -0.76 1.30 1.35; O -2.47 0.55 0.40; O 2.41 1.11 -0.27; O 0.69 -1.95 -1.70; O -0.60 -2.49 0.88; O -0.02 2.78 -0.46; Ga 1.37 1.96 -1.53; O 0.33 1.18 -2.83; O -0.67 -0.06 3.09; Zn 0.15 -1.77 2.63; O -2.01 -1.87 -1.78; O 0.68 2.40 2.35; In 3.32 -0.49 0.79", "H's_wavenumbers_cm⁻¹": [1650, 1004, 607], "formation_energy_eV": {"r²SCAN": 3.51, "HSE06": 3.55, "DD-PBE0": 3.95, "HISS": 4.25, "HSE06, relaxed": 3.59}, "of_which_the_images'_correction_in_r²SCAN_eV": 0.07, "to_add_for_a_free_energy_eV": {"for its O, against 0.2 bar of O₂": {"100 °C": -0.4}, "for its H, against 0.05 bar of H₂": {"100 °C": 0.32}, "note": "Those two gases can't be in equilibrium together. In H₂, water sets a far lower potential for O, which wasn't calculated."}}, {"charge": "0", "starting_structures": "10, of which 1 trapped their charge elsewhere in the film and 8 gave electrons to the conduction band", "hydrogen_is": "H on metal", "hydrogen": [{"nearest_O_Å": 2.559, "its_metals": "Ga at 1.63 Å (3 O), In at 2.07 Å (5 O)", "Bader_charge_e": -0.47}], "trapped_electrons": {"of_the_highest_filled_level": "In with 4 O has 20% (and gains 0.34 e), Ga with 3 O has 15% (and gains 0.33 e)", "closest_of_those_metals": "In–Ga at 2.96 Å, against 3.17 in the perfect film"}, "from_the_chosen_site_Å": 0.22, "film's_change": {"furthest_move": "O by 1.48 Å", "move_over_0.5_Å": "1 O and 1 Ga", "bonds_broken": "1 In–O"}, "trapped_electrons'_Kohn–Sham_level_eV": {"r²SCAN": -0.03, "HSE06": -0.56, "DD-PBE0": -1.34, "HISS": -1.11}, "formation_energy_eV": {"r²SCAN": 5.45, "HSE06": 5.47, "DD-PBE0": 5.52, "HISS": 5.99}}, {"charge": "−1", "starting_structures": "117, of which 64 gave electrons to the conduction band, 2 trapped their charge elsewhere in the film and 12 went to another place or bonding", "hydrogen_is": "H on metal", "hydrogen": [{"nearest_O_Å": 2.466, "its_metals": "Ga at 1.74 Å (4 O), In at 1.91 Å (5 O)", "Bader_charge_e": -0.47}], "trapped_electrons": {"of_the_highest_filled_level": "Ga with 3 O has 23% (and gains 0.75 e), In with 3 O has 14% (and gains 0.43 e)", "closest_of_those_metals": "Ga–In at 2.71 Å, against 3.47 in the perfect film"}, "from_the_chosen_site_Å": 0.4, "film's_change": {"furthest_move": "O by 2.14 Å", "move_over_0.5_Å": "2 O, 1 In and 1 Ga", "bonds_broken": "1 In–O, 1 Ga–O and 1 Zn–O", "bonds_made": "2 Ga–O and 1 Zn–O"}, "atoms_within_3.5_Å_xyz": "H 0.00 0.00 0.00; Ga -0.68 -1.03 -1.23; In -0.90 1.37 0.98; O -0.69 -2.33 0.43; O -0.06 0.32 -2.49; Zn 0.05 -1.61 2.16; O -2.60 0.72 -0.04; Ga 0.93 1.78 -1.94; O 2.33 1.34 -0.79; O -0.79 0.08 2.74; O 0.73 -2.11 -2.05; O -0.21 2.90 -0.93; O 0.57 2.52 1.91; In 3.19 -0.28 0.36; O 2.40 0.29 2.23; O 2.55 -2.28 0.33", "H's_wavenumbers_cm⁻¹": [1422, 923, 828], "trapped_electrons'_Kohn–Sham_level_eV": {"r²SCAN": -0.74, "HSE06": -1.4, "DD-PBE0": -2.2, "HISS": -2.03, "HSE06, relaxed": -1.57}, "formation_energy_eV": {"r²SCAN": 5.38, "HSE06": 5.07, "DD-PBE0": 4.74, "HISS": 5.18, "HSE06, relaxed": 5.0}, "of_which_the_images'_correction_in_r²SCAN_eV": 0.08, "to_add_for_a_free_energy_eV": {"for its O, against 0.2 bar of O₂": {"100 °C": -0.4}, "for its H, against 0.05 bar of H₂": {"100 °C": 0.31}, "note": "Those two gases can't be in equilibrium together. In H₂, water sets a far lower potential for O, which wasn't calculated."}}], "level_(+1/−1)_from_the_conduction_edge_eV": {"r²SCAN": 0.94, "HSE06": 0.76, "DD-PBE0": 0.4, "HISS": 0.46, "HSE06, relaxed": 0.71}, "stable_charge_at_the_conduction_edge,_before_any_hop": {"r²SCAN": "+1", "HSE06": "+1", "DD-PBE0": "+1", "HISS": "+1", "HSE06, relaxed": "+1"}, "those_methods_agree_on_it": true, "formation_energy_of_this_site's_vacancy_with_no_H,_before_any_settling_elsewhere,_by_charge_eV": {"+2": {"r²SCAN": 3.14, "HSE06": 3.28, "DD-PBE0": 4.04, "HISS": 4.33, "HSE06, relaxed": 3.37}, "0": {"r²SCAN": 4.01, "HSE06": 3.86, "DD-PBE0": 3.91, "HISS": 4.34, "HSE06, relaxed": 3.85}}, "energy_of_filling_it_from_H₂,_for_each_H,_with_electrons_at_the_conduction_edge_eV": {"from charge 0 to +1": {"r²SCAN": -0.5, "HSE06": -0.3, "DD-PBE0": 0.04, "HISS": -0.09, "HSE06, relaxed": -0.27}, "from charge +2 to +1": {"r²SCAN": 0.37, "HSE06": 0.28, "DD-PBE0": -0.09, "HISS": -0.07, "HSE06, relaxed": 0.22}}, "notes": ["At charge 0, in relaxed HSE06, the electrons lie in the conduction band, so there is no value.", "At charge 0, in r²SCAN and HSE06, the highest filled level lies over the conduction edge or within 0.6 eV of it, so in a larger cell the band may take its electrons.", "At charge 0, the program warns of gap_may_close in relaxed HSE06.", "At charge 0, relaxing in HSE06 led to another structure, with a move of 1.5 Å, so that has no value.", "At charge −1, a start whose charge was trapped further off, and so doesn't count as this defect's, lay 0.2 eV lower in the search."], "note_on_the_runs": "A run of rough relaxations has up to four, with the time of all and the steps of the longest.", "run_times": ["rough r²SCAN relaxations of a search, in our DFT code, 19 runs (171 atoms): 37 to 765 s each on 8 vCPUs (AMD EPYC, Intel Xeon).", "relaxations with a learned potential, and not DFT, 2 runs (171 atoms): 8 to 9 s each on one shared H100.", "rough r²SCAN relaxations of a search, in our DFT code, 56 runs (171 atoms): 170 to 3,663 s each on 4 vCPUs (AMD EPYC, AMD EPYC 9755, Intel Xeon).", "r²SCAN relaxation and single point, in our DFT code, 5 runs (171 atoms): 223 to 497 s each on 8 vCPUs (AMD EPYC, AMD EPYC 9755).", "single points in HSE06, DD-PBE0, HISS, with the search for lower states, in our DFT code, 4 runs (171 atoms): 42 to 162 s each on one H100.", "HSE06 relaxation and single point, in our DFT code, 4 runs (171 atoms): 24 to 67 s each on one H100.", "single points in HSE06, DD-PBE0, HISS, with the search for lower states, in our DFT code (171 atoms): 58 s on one H200.", "r²SCAN force constants by finite differences, in our DFT code, 3 runs (171 atoms): 238 to 388 s each on 8 vCPUs (AMD EPYC, AMD EPYC 9755, Intel Xeon).", "the molecule O₂ in each method, in our DFT code (2 atoms): 291 s on 8 vCPUs (AMD EPYC).", "the molecule H₂ in each method, in our DFT code (2 atoms): 179 s on 8 vCPUs (AMD EPYC).", "HSE06 relaxation and single point, in our DFT code (171 atoms): 21 s on one H200.", "single points in r²SCAN, HSE06, DD-PBE0, HISS, with the search for lower states, in our DFT code (171 atoms): 126 s on one H200.", "single points in HSE06, with the search for lower states, in our DFT code (171 atoms): 46 s on one H200."]}